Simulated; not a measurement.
{"formula": "ZrCo4Ga3", "space_group": "R-3m", "property": "electric field gradients and quadrupole couplings", "method": {"name": "r²SCAN", "program": "our DFT code", "known_error": "In our tests on 74 crystals, none a known magnet or with a U, 83 quadrupole couplings lay typically 10% from the measured ones, but small ones can be far off, and in four salts with nearly degenerate d orbitals Fe's Mössbauer splittings were mostly 1.6 to 3 times too large."}, "notes": ["The gradients are for atoms at rest. Vzz is the tensor's principal value of largest size. A coupling is the size of eQVzz/h, for the isotope's tabulated quadrupole moment Q (Stone, IAEA, INDC(NDS)-0833, 2021). A site's number counts its element's sites in the structure's order.", "The gradients are those of the magnetic state, whose order, uneven filling of the orbitals or slight distortion can give a site a gradient or an asymmetry that the structure's symmetry forbids. Where it makes a site's atoms differ, the largest is given. An NQR line leaves out the hyperfine field of that order, which would split it.", "The remaining notes are on the crystal's structure and ground state.", "r²SCAN puts the magnetic metals Cr, Fe and Co too low in energy beside many of their compounds, so one that has been made can seem unstable, most of all where that element is among its competing phases.", "r²SCAN can give a metal moments that are too large, or that the real one lacks, and can choose the wrong order."], "caution": "Some of these results are doubtful; see the notes after them.", "values": {"sites": {"Zr": {"Vzz_1e21_V_per_m2": -2.23, "asymmetry": 0.37, "isotope": "91Zr", "quadrupole_coupling_size_MHz": 9.49, "highest_NQR_line_MHz": 2.78}, "Co1": {"Vzz_1e21_V_per_m2": 1.4, "asymmetry": 0.48, "isotope": "59Co", "quadrupole_coupling_size_MHz": 14.3, "highest_NQR_line_MHz": 2.99}, "Co2": {"Vzz_1e21_V_per_m2": -1.62, "asymmetry": 0.52, "isotope": "59Co", "quadrupole_coupling_size_MHz": 16.5, "highest_NQR_line_MHz": 3.43}, "Ga1": {"Vzz_1e21_V_per_m2": 0.89, "asymmetry": 0.39, "Vzz_axis": "at right angles to c", "isotope": "69Ga", "quadrupole_coupling_size_MHz": 3.67, "highest_NQR_line_MHz": 1.88}, "Ga2": {"Vzz_1e21_V_per_m2": 1.17, "asymmetry": 0.58, "Vzz_axis": "at 17° to its shortest bond (to Co)", "isotope": "69Ga", "quadrupole_coupling_size_MHz": 4.85, "highest_NQR_line_MHz": 2.55}}}, "structure": {"cell": {"a": 4.169, "c": 20.473}, "sites": [["Zr", "3a", 0, 0, 0], ["Co", "6c", 0, 0, 0.1279], ["Co", "6c", 0, 0, 0.3804], ["Ga", "3b", 0, 0, 0.5], ["Ga", "6c", 0, 0, 0.2497]], "relaxed_in": "r²SCAN", "starting_structure": "a calculated one from the Alexandria database"}, "ground_state": {"method": "r²SCAN", "program": "our DFT code", "energy_above_hull_meV_per_atom": 48, "magnetic_order": "antiferromagnetic"}, "repeats": [{"of": "a calculation of field gradients", "report": ["Electric field gradients at Ga, by VASP in r²SCAN, for the crystal at rest. Vzz is the tensor's principal value of largest size, in 10²¹ V/m², and η its asymmetry. C_Q is the size of eQVzz/h, for ⁶⁹Ga, which has spin 3/2 and Q = +171 mb. Every atom is held where it was in our DFT code's calculation of the field gradients.", "Ga1: Vzz = +0.93 at right angles to c and η = 0.66, so ⁶⁹Ga has C_Q = 3.83 MHz and its NQR line at 2.05 MHz.", "Ga2: Vzz = +1.10 at 14° to its shortest bond (to Co) and η = 0.53, so ⁶⁹Ga has C_Q = 4.56 MHz and its NQR line at 2.38 MHz.", "Of these sites Ga2 counts, since its gradient is the largest.", "Vzz at other sites: Zr −2.29, Co1 +1.10, Co2 −1.61.", "In our tests in r²SCAN, gradients of over 10²¹ V/m² differed between the two codes by 2.5% in the median, and by 14% or more at one site in ten.", "The number of sites follows from the structure, which the repeat holds, so it isn't checked."]}], "notes_on_the_results": {"notes": ["By Löwdin's projections, Ga1's p orbital along the axis of Vzz holds 0.81 electrons, and the two across it 0.81 each on average; Ga2's p orbital along the axis of Vzz holds 0.86 electrons, and the two across it 0.88 each on average. These counts move charge from anions to cations, so they compare only between sites with like neighbours, and to about 0.03 electron. In our tests an imbalance of under 0.2 electron followed the gradient poorly.", "At Zr, Co1 and Co2, a coarser mesh of k-points may change the gradient by up to a quarter, or by 0.04 × 10²¹ V/m² where it is small.", "The remaining notes are on the crystal's structure and ground state.", "In its magnetic order, a distortion strains the crystal by up to 2.5% and shifts atoms by up to 0.03 Å, which is averaged out in the structure that is given."]}, "run_times": {"this_property": ["Our DFT code, r²SCAN single point with electric field gradients, 2 runs (16 atoms, spin-polarised): 63 s (420 k-points) and 1.9 min (972 k-points) on 16 vCPUs (AMD EPYC).", "Our DFT code, r²SCAN single point (16 atoms, 420 k-points, spin-polarised): 88 s on 16 vCPUs (AMD EPYC).", "Together these used 70 vCPU-minutes."]}}